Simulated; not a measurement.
{"formula": "BeSnAsP", "space_group": "I2_12_12_1", "property": "point defect", "of": {"defect": "interstitial H"}, "method": {"name": "HSE06 supercell at one k-point, with the atoms held where r²SCAN left them after a search in PBEsol, and corrected for its size", "program": "VASP 6.6.1, with our DFT code for the band gap and the permittivities, and pydefect 0.10.1 for the correction"}, "notes": ["Charges from +1 to −1 were calculated, in a supercell of 48 atoms whose images lie 10.3 Å apart. There, at one mean-value k-point, away from Γ, VASP relaxed eleven defect structures with PBEsol, and then, with r²SCAN, the best at each charge that the defect held. A relaxation stops, often at its first step in the second functional, once it is predicted to gain under 4 meV more in the first or 8 meV in the second, and that gain is counted. One that runs out of steps may have up to 50 meV left. The size correction (after Kumagai and Oba) uses a static permittivity of 12.4 to 12.6 by axis.", "Only its likeliest places were calculated, so a lower one may have been missed. Only the nearest neighbours are listed, so longer bonds may be left out."], "values": {"host_band_gap_eV": 1.38, "stable_charges": [1, -1], "transition_levels": [{"charges": "+1/-1", "above_valence_band_eV": 0.93, "below_conduction_band_eV": 0.44}]}, "structure": {"cell": {"a": 5.509, "b": 5.508, "c": 11.087}, "sites": [["Be", "4c", 0, 0.25, 0.1321], ["Sn", "4c", 0, 0.25, 0.6268], ["As", "4b", 0.25, 0.443, 0], ["P", "4a", 0.2026, 0, 0.25]], "relaxed_in": "r²SCAN", "starting_structure": "a calculated one from the Open Quantum Materials Database"}, "ground_state": {"method": "r²SCAN", "program": "our DFT code", "energy_above_hull_meV_per_atom": 8, "magnetic_order": "none"}, "notes_on_the_results": {"notes": ["VASP then ran HSE06 on three of the defect's structures and on the perfect cell, with the atoms held. Those are the states that were stable in r²SCAN or might become so, and the hybrid hasn't tested any other charge. The valence-band top is the perfect cell's highest level, moved by r²SCAN's step from its k-point to the true top, and the gap of 1.4 eV is HSE06's by our DFT code. These values leave out spin–orbit coupling, which narrows the ground state's gap by 0.04 eV.", "As the Fermi level rises through the gap, the defect's charge goes from +1 to −1. (+1/−1) lies 0.93 eV above the valence-band top and 0.44 eV below the conduction-band bottom. It takes more than one electron at once (negative U), and there the charge 0 lies 0.29 eV higher.", "Counting from the valence-band top, the study from r²SCAN's energies, in the same gap, has (+1/−1) at 0.91 eV.", "At a charge of +1, it has 1 P at 1.40 Å. At a charge of −1, it has 1 P at 1.43 Å.", "The remaining notes are on the crystal's structure and ground state.", "At its size, the gap in r²SCAN is typically 20 to 40% too narrow, by our tests, and can be under half the real one."], "on_the_method": {"known_error": "This sort of defect wasn't checked systematically, but donors' levels deeper than 0.1 eV were 0.3 eV from measured ones on average, and anion vacancies' 0.5 eV."}}, "run_times": {"this_property": ["Our DFT code, r²SCAN single point (8 atoms, 48 k-points): 8 s on 4 vCPUs (AMD EPYC).", "Our DFT code, HSE06 single point with band energies (8 atoms, 5×5×5 k-mesh, bands at 4 k-points): 99 s on 16 vCPUs (AMD EPYC).", "Our DFT code, r²SCAN single point with band energies (8 atoms, 128 k-points, bands at 4 k-points): 10 s on 4 vCPUs (AMD EPYC).", "Our DFT code, r²SCAN DFPT Γ-point phonons, permittivity and Born charges with their ground state (8 atoms, 128 k-points, 432-point k-mesh for the density and further k-points of its own for the field's response): 3.2 min on 16 vCPUs (AMD EPYC).", "pydefect, finite-size charge corrections, 13 runs: 2 to 3 s each on 4 vCPUs, summing to 27 s.", "Its runs, timed or not, include those on the perfect crystal, and the semilocal search for the defect's structures."]}}